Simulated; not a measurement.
{"formula": "CuGePS", "space_group": "R3m", "property": "point defect", "of": {"defect": "Cu vacancy"}, "method": {"name": "r²SCAN supercell at one k-point, searched from several starting structures in PBEsol, corrected for its size, and set against HSE06's band edges", "program": "VASP 6.6.1, with our DFT code for the band edges and the permittivity, and pydefect 0.10.1 for the correction", "known_error": "This sort of defect wasn't checked systematically, but donors' levels deeper than 0.1 eV were 0.4 eV from measured ones on average, and anion vacancies' 0.6 eV; formation energies were 0.5 eV off for Schottky and Frenkel pairs, nearly all in halides, and a like calculation of neutral oxygen vacancies was 0.8 eV off; those tests had no host whose gap r²SCAN closes."}, "notes": ["The remaining notes are on the crystal's structure and ground state.", "r²SCAN puts Cu's and Ag's filled d levels too high, so such a compound's gap is typically 0.6 to 1.1 eV too narrow, and can close."], "caution": "Some of these results are doubtful; see the notes after them.", "structure": {"cell": {"a": 3.747, "c": 18.463}, "sites": [["Cu", "3a", 0, 0, 0], ["Ge", "3a", 0, 0, 0.4928], ["P", "3a", 0, 0, 0.8798], ["S", "3a", 0, 0, 0.3731]], "relaxed_in": "r²SCAN", "starting_structure": "a calculated one, made by putting other elements into a structure from the Materials Project or the Crystallography Open Database and relaxing it with the learned potential PET-OMat"}, "values": {"host_band_gap_eV": 0.64, "stable_charges": [0, -1], "transition_levels": [{"charges": "0/-1", "above_valence_band_eV": 0.05, "below_conduction_band_eV": 0.59, "kind": "shallow acceptor"}], "formation_energy_with_fermi_level_at_valence_band_top_eV": {"0": 0.81, "-1": 0.86}, "formation_energy_with_fermi_level_in_mid_gap_eV": 0.54, "growth_for_these_energies": {"favours_the_defect": "most", "chemical_potentials_from_elements_at_0_K_eV": {"Cu": -0.45}, "in_equilibrium_with": ["solid GeS₂ from the Materials Project", "solid CuGe₂P₃ from Alexandria", "solid Cu₂P₇ from the Materials Project"]}, "opposite_growth": {"chemical_potentials_from_elements_at_0_K_eV": {"Cu": -0.03}, "in_equilibrium_with": ["elemental Ge", "solid Cu₂P from Alexandria", "solid Cu₃GeS₄ from Alexandria"], "adds_to_formation_energy_eV": 0.42}}, "ground_state": {"method": "r²SCAN", "program": "our DFT code", "energy_above_hull_meV_per_atom": 0, "magnetic_order": "none"}, "notes_on_the_results": {"notes": ["Charges from +1 to −1 were calculated, in a supercell of 48 atoms whose images lie 9.9 Å apart. There, at one mean-value k-point, away from Γ, VASP relaxed six defect structures with PBEsol, and then, with r²SCAN, the best at each charge that the defect held. A relaxation stops, often at its first step in the second functional, once it is predicted to gain under 4 meV more in the first or 8 meV in the second, and that gain is counted. One that runs out of steps may have up to 50 meV left. The size correction (after Kumagai and Oba) uses a static permittivity of 11.7 to 13.2 by axis, from our DFT code's perturbation theory with r²SCAN. That functional gives this crystal next to no gap, so the permittivity is a rough one, from a coarse k-mesh that avoids the points of high symmetry.", "Aligned by the mean electrostatic potential, HSE06's valence-band top lies 0.53 eV below r²SCAN's, and its conduction-band bottom 0.06 eV above r²SCAN's, whose gap is 0.06 eV with the supercell's settings. Unless it is said below, a deep level stays put while those edges move, so its depth changes by that edge's shift.", "The level (0/−1) is shallow: no deeper state of its hole was found by a search that began in PBEsol, and a hydrogen-like model with a calculated band mass of 0.52 free-electron masses binds it by roughly 0.048 eV.", "At a charge of −1, its nearest P (at first 2.22 Å away) moves about 0.05 Å inwards, and its 3 nearest S (at first 2.28 Å away) move about 0.1 Å inwards.", "With so narrow a gap in r²SCAN the bands are far from parabolic, so the band mass is rough, and so is a shallow level's depth."]}, "run_times": {"this_property": ["Our DFT code, r²SCAN single point, 2 runs (4 atoms): 5 s (108 k-points) and 19 s (2,916 k-points) on 4 vCPUs (AMD EPYC).", "Our DFT code, HSE06 single point with band energies, 2 runs (4 atoms, 196 k-points): 21 s (bands at 1 k-point) and 25 s (bands at 3 k-points) on 16 vCPUs (AMD EPYC).", "Our DFT code, HSE06 single point (4 atoms, 196 k-points): 13 s on 16 vCPUs (AMD EPYC).", "Our DFT code, r²SCAN single point with band energies (4 atoms, 256 k-points, bands at 4 k-points): 6 s on 4 vCPUs (AMD EPYC).", "Our DFT code, r²SCAN DFPT permittivity and Born charges with their ground state (4 atoms, 108 k-points): 81 s on 4 vCPUs (AMD EPYC).", "Our DFT code, r²SCAN DFPT Γ-point phonons with their ground state (4 atoms, 108 k-points): 3.5 min on 4 vCPUs (AMD EPYC).", "pydefect, finite-size charge corrections, 5 runs: 2 to 3 s each on 4 vCPUs, summing to 14 s.", "Its runs, timed or not, include those on the perfect crystal, and any on an element, but not those behind its hull of competing phases."]}}